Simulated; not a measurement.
{"formula": "Ni6OF11", "space_group": "P1", "property": "electric field gradients and quadrupole couplings", "method": {"name": "r²SCAN+U (U = 2.4 eV on Ni)", "program": "our DFT code", "known_error": "In our tests on 74 crystals, none a known magnet or with a U, 83 quadrupole couplings lay typically 10% from the measured ones, but small ones can be far off, and in four salts with nearly degenerate d orbitals Fe's Mössbauer splittings were mostly 1.6 to 3 times too large."}, "notes": ["The gradients are for atoms at rest. Vzz is the tensor's principal value of largest size. A coupling is the size of eQVzz/h, for the isotope's tabulated quadrupole moment Q (Stone, IAEA, INDC(NDS)-0833, 2021). A site's number counts its element's sites in the structure's order.", "The gradients are those of the magnetic state, whose order, uneven filling of the orbitals or slight distortion can give a site a gradient or an asymmetry that the structure's symmetry forbids. Where it makes a site's atoms differ, the largest is given. An NQR line leaves out the hyperfine field of that order, which would split it.", "The remaining notes are on the crystal's structure and ground state.", "In our tests on five chlorides and bromides, the gap in r²SCAN with a U was up to 1.5 eV too narrow. We have tested no fluoride, whose gap may be several eV too narrow.", "r²SCAN+U can choose the wrong magnetic order, or give one to a crystal that really has none."], "caution": "Some of these results are doubtful; see the notes after them.", "structure": {"cell": {"a": 4.657, "b": 5.569, "c": 7.704, "alpha": 86.16, "beta": 89.64, "gamma": 89.5}, "sites": [["Ni", "1a", 0, 0, 0], ["Ni", "1a", 0.0008, 0.6644, 0.3301], ["Ni", "1a", 0.0113, 0.326, 0.6612], ["Ni", "1a", 0.4919, 0.1667, 0.3393], ["Ni", "1a", 0.4949, 0.8405, 0.6634], ["Ni", "1a", 0.5042, 0.4976, 0.996], ["O", "1a", 0.305, 0.1289, 0.5644], ["F", "1a", 0.1958, 0.2989, 0.8976], ["F", "1a", 0.1996, 0.6302, 0.5628], ["F", "1a", 0.1984, 0.9633, 0.2309], ["F", "1a", 0.3047, 0.4647, 0.2286], ["F", "1a", 0.3044, 0.7972, 0.8977], ["F", "1a", 0.6942, 0.1989, 0.1045], ["F", "1a", 0.699, 0.5343, 0.7607], ["F", "1a", 0.7023, 0.8676, 0.4323], ["F", "1a", 0.8025, 0.0351, 0.7684], ["F", "1a", 0.805, 0.6996, 0.0975], ["F", "1a", 0.8046, 0.3672, 0.4321]], "relaxed_in": "r²SCAN+U (U = 2.4 eV on Ni)", "starting_structure": "a calculated one from the Materials Project"}, "values": {"sites": {"Ni1": {"Vzz_1e21_V_per_m2": -1.09, "asymmetry": 0.13, "isotope": "61Ni", "quadrupole_coupling_size_MHz": 4.26, "highest_NQR_line_MHz": 2.13}, "Ni2": {"Vzz_1e21_V_per_m2": -1.77, "asymmetry": 0.14, "isotope": "61Ni", "quadrupole_coupling_size_MHz": 6.94, "highest_NQR_line_MHz": 3.48}, "Ni3": {"Vzz_1e21_V_per_m2": -3.85, "asymmetry": 0.81, "isotope": "61Ni", "quadrupole_coupling_size_MHz": 15.1, "highest_NQR_line_MHz": 8.32}, "Ni4": {"Vzz_1e21_V_per_m2": 3.18, "asymmetry": 0.72, "isotope": "61Ni", "quadrupole_coupling_size_MHz": 12.5, "highest_NQR_line_MHz": 6.75}, "Ni5": {"Vzz_1e21_V_per_m2": 3.03, "asymmetry": 0.61, "isotope": "61Ni", "quadrupole_coupling_size_MHz": 11.9, "highest_NQR_line_MHz": 6.29}, "Ni6": {"Vzz_1e21_V_per_m2": -0.83, "asymmetry": 0.41, "isotope": "61Ni", "quadrupole_coupling_size_MHz": 3.25, "highest_NQR_line_MHz": 1.67}, "O": {"Vzz_1e21_V_per_m2": 16.8, "asymmetry": 0.13, "Vzz_axis": "at 90° to its shortest bond (to Ni)", "isotope": "17O", "quadrupole_coupling_size_MHz": 10.4, "highest_NQR_line_MHz": 3.11}, "F1": {"Vzz_1e21_V_per_m2": -9.48, "asymmetry": 0.35}, "F2": {"Vzz_1e21_V_per_m2": -9.67, "asymmetry": 0.45}, "F3": {"Vzz_1e21_V_per_m2": -9.62, "asymmetry": 0.47}, "F4": {"Vzz_1e21_V_per_m2": -9.34, "asymmetry": 0.3}, "F5": {"Vzz_1e21_V_per_m2": -9.46, "asymmetry": 0.4}, "F6": {"Vzz_1e21_V_per_m2": -9.22, "asymmetry": 0.32}, "F7": {"Vzz_1e21_V_per_m2": -8.91, "asymmetry": 0.44}, "F8": {"Vzz_1e21_V_per_m2": -9.08, "asymmetry": 0.55}, "F9": {"Vzz_1e21_V_per_m2": -9.56, "asymmetry": 0.38}, "F10": {"Vzz_1e21_V_per_m2": -9.53, "asymmetry": 0.45}, "F11": {"Vzz_1e21_V_per_m2": -9.54, "asymmetry": 0.37}}}, "ground_state": {"method": "r²SCAN+U", "program": "our DFT code", "energy_above_hull_meV_per_atom": 34, "magnetic_order": "antiferromagnetic"}, "notes_on_the_results": {"notes": ["By Löwdin's projections, O's p orbital along the axis of Vzz holds 1.23 electrons, and the two across it 1.80 each on average. These counts move charge from anions to cations, so they compare only between sites with like neighbours, and to about 0.03 electron. In our tests such counts followed large changes of a gradient, but not always those of about 10%.", "The gradient at Ni1, Ni2, Ni3, Ni4, Ni5 and Ni6 is less sure than the known error says. In our repeats of gradients over 0.3 × 10²¹ V/m² that passed our other checks, our DFT code's and VASP's sizes differed by over a quarter at 17 of 48 sites of Ni and 12 of 44 of Ir, against 4% of all others.", "Where the asymmetry is near 1, Vzz's sign and axis say little."]}, "run_times": {"this_property": ["Our DFT code, r²SCAN+U single point with electric field gradients (36 atoms, 96 k-points, spin-polarised): 5.1 min on 16 vCPUs (AMD EPYC).", "Our DFT code, r²SCAN+U single point (36 atoms, 96 k-points, spin-polarised): 5.8 min on 16 vCPUs (AMD EPYC).", "Together these used 2.9 vCPU-hours."]}}